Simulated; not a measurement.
{"formula": "BaMgTaN3", "space_group": "Cmcm", "property": "spin–orbit splittings at the band edges", "method": {"name": "r²SCAN with spin–orbit coupling", "program": "dft", "known_error": "In our tests on 11 semiconductors with no atom heavier than tellurium, r²SCAN's split-off energies were typically 5% under the measured ones (in Carrier and Wei, arXiv:cond-mat/0403409), while its gaps are usually too narrow, and its spin splittings have had only one test against measurement (Sakano et al., arXiv:1205.3005)."}, "notes": ["The bands, and so the gap, were made self-consistent with spin–orbit coupling, with no atom moved.", "The crystal has an inversion, which with time reversal keeps every level twofold, so no band's spins are split.", "Coordinates of k are in the reciprocal axes of the conventional cell.", "The remaining notes are on the crystal's structure and ground state.", "The gap in r²SCAN is typically 20 to 30% too narrow, by our tests."], "structure": {"cell": {"a": 5.757, "b": 10.706, "c": 5.713}, "sites": [["Ba", "4c", 0, 0.24, 0.25], ["Mg", "4c", 0, 0.935, 0.25], ["Ta", "4c", 0, 0.5577, 0.25], ["N", "4c", 0, 0.7347, 0.25], ["N", "8e", 0.2613, 0, 0]], "relaxed_in": "r²SCAN", "starting_structure": "a calculated one from the Alexandria database"}, "values": {"r²SCAN_gap_without_the_coupling_eV": 1.98, "r²SCAN_gap_with_the_coupling_eV": 1.99, "valence_top_at": "near k = (0, 1, 0.4)", "conduction_bottom_at": "Γ", "valence_spin_splitting_meV": 0, "valence_spin_splitting_coefficient_α_eV_Å": 0, "conduction_spin_splitting_meV": 0, "conduction_spin_splitting_coefficient_α_eV_Å": 0}, "ground_state": {"method": "r²SCAN", "program": "dft", "energy_above_hull_meV_per_atom": 1, "magnetic_order": "none"}, "notes_on_the_results": {"notes": ["Without the coupling, neither edge is a threefold level that lies clear of the other bands, so no split-off energy is given."]}, "run_times": {"this_property": ["r²SCAN+SOC single point with band energies (12 atoms, 72 k-points, with a search for the band edges over many further k-points): 11 s on 16 vCPUs (AMD EPYC)."]}}